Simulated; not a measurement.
{"formula": "Ti4Ni2O", "space_group": "Fd-3m", "property": "dilute substitutional solute", "of": {"solute": "Al"}, "method": {"name": "r²SCAN supercell, relaxed in a fixed cell and corrected for its strain", "program": "dft", "known_error": "In pure non-magnetic metals, plain r²SCAN missed 22 measured heats of solution by 0.13 eV on average and up to 0.5, 32 changes of volume by 0.6 Å³ and up to 3.8, with transition metals' the worst, and 18 bindings with a vacancy by 0.07 eV and up to 0.2, and all three heats at saturation were 0.3 to 0.7 eV too high; no compound was checked; no magnet was checked in this functional."}, "notes": ["One atom of Al took the place of one of Ti or Ni or O in a ferromagnetic supercell of 112 atoms that repeats every 11.3 Å, and the atoms were relaxed in the fixed cell. Each of four unlike sites was calculated.", "An element's sites are numbered in the order in which the structure lists them.", "The remaining notes are on the crystal's structure and ground state.", "r²SCAN can give a metal moments that are too large, or that the real one lacks, and can choose the wrong order."], "caution": "Some of these results are doubtful; see the notes after them.", "structure": {"origin_choice": 2, "cell": {"a": 11.285}, "sites": [["Ti", "16c", 0, 0, 0], ["Ti", "48f", 0.4416, 0.125, 0.125], ["Ni", "32e", 0.207, 0.207, 0.207], ["O", "16d", 0.5, 0.5, 0.5]], "relaxed_in": "r²SCAN", "starting_structure": "a measured one from the Crystallography Open Database"}, "values": {"replaces": "Ti", "site": ["Ti", "16c", 0, 0, 0], "heat_of_solution_from_its_element_eV": -0.91, "chemical_potential_of_the_replaced_atom_for_that_heat_from_its_element_eV": -0.5, "heat_of_solution_at_saturation_eV": 0.1, "change_of_volume_Å3_per_solute_atom": -4.1}, "ground_state": {"method": "r²SCAN", "program": "dft", "energy_above_hull_meV_per_atom": 0, "magnetic_order": "ferromagnetic"}, "notes_on_the_results": {"notes": ["Those differ slightly, which adds to the error of any difference between the runs, and can by itself fail a check.", "Its heat of solution on Ti1 is −0.91 eV, counted from fcc Al (space group Fm-3m), so dissolving it gives off heat. That is for the growth of the host that favours the solute most, with a chemical potential, counted from the element at 0 K, of −0.50 eV for Ti, in equilibrium with solid TiNi₃ from the Materials Project and solid TiO from the Materials Project. The heat would be −0.77 eV on Ni, −0.01 eV on Ti2 and 3.08 eV on O, in the growth that favours each. So those differences needn't be site preferences. The Al prefers the site of Ti1 to that of Ni by 0.63 eV where the host is grown poorest in Ti, the site of Ni to that of Ti1 by 0.33 eV where it is poorest in Ni, and the site of Ni to that of Ti1 by 0.26 eV where it is poorest in O. At saturation the heat on Ti1 is 0.10 eV, with chemical potentials, counted from the elements at 0 K, of −0.88 eV for Al and −0.38 eV for Ti, in equilibrium with solid TiO from the Materials Project, solid Ni₂TiAl from the Materials Project and solid Ti₃NiAl₂O from the Materials Project. The higher the heat at saturation, the less dissolves.", "With the Al on Ti1, relaxing moves the nearest atoms: 6 Ni by 0.02 Å inwards. The Al stays on the site, and as nearest neighbours has 6 Ni at 2.42 Å. By the cell's stress and the host's bulk modulus, each atom of Al would shrink the crystal by 4.1 Å³, or 32% of a mean atom's volume. The Al has next to no moment. It changes the crystal's net moment by −2.61 μB.", "On Ni the Al would change the volume by +3.8 Å³, and has 9 Ti at 2.57 to 2.93 Å and 3 Ni at 2.61 Å. On Ti2 it would change the volume by −1.8 Å³, and has 2 O at 2.28 Å and 2 Ni at 2.59 Å. On O it would change the volume by +13.0 Å³, ends 0.92 Å off the site, and has 6 Ti at 2.40 to 2.74 Å.", "No site between the atoms was calculated. Each cell was relaxed again after the Al had been pushed 0.3 Å off its place, so that no symmetry could hold it. That lowered the cell's energy by 0.54 eV for the lone Al on O, and the results above are for that form. A lower form may still have been missed. Zero-point motion and the entropy of vibrations are left out."]}, "run_times": {"this_property": ["Choice of a supercell, 2 runs: 1 to 2 s each on 16 vCPUs (Intel Xeon).", "r²SCAN single point (28 atoms, 500 k-points, spin-polarised): 31 s on 16 vCPUs (AMD EPYC).", "r²SCAN single point, 6 runs (spin-polarised): from 29 s (28 atoms, 500 k-points) to 13 min (112 atoms, 5×5×5 k-mesh) on 16 vCPUs (AMD EPYC), summing to 41 min.", "r²SCAN single point (112 atoms, 5×5×5 k-mesh, spin-polarised): 53 min on 32 vCPUs (Intel Xeon).", "r²SCAN relaxation in a fixed cell, 8 runs (112 atoms, 3×3×3 k-mesh, spin-polarised): from 1.8 min (4 steps) to 7.2 min (6 steps) on 16 vCPUs (AMD EPYC), summing to 36 min.", "r²SCAN relaxation in a fixed cell, 5 runs (112 atoms, 3×3×3 k-mesh, spin-polarised): from 5.4 h (5 steps) to 11 h (8 steps) on 16 vCPUs (AMD EPYC), summing to 39 h.", "Together these used 670 vCPU-hours.", "Its runs, timed or not, include those on the perfect crystal, but not any shared ones behind its elements' energies and its competing phases."]}}